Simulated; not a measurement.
{"material": "amorphous HfSiO₄", "defect": "Bi in place of Hf", "method": "These results are calculated by density functional theory, in the hybrid HSE06 unless a key names another functional. The film is modelled by 6 periodic cells, with no surface, which were chosen from 8 for a low energy, a wide gap and few dangling bonds. First the learned potential PET-MAD-S 1.6 quenched them from the melt at about 70 K/ps, with springs to keep hot anions from pairing. r²SCAN then aged each by keeping whichever of over 100 local disturbances lowered it, and r²SCAN+rVV10 relaxed it to zero stress. Plain r²SCAN then relaxed its atoms once more. Each site is a random Hf atom of a cell. The film only relaxes about the defect, and isn't melted or annealed with it, so an impurity that was there during growth may be bonded otherwise. Our plane-wave PAW DFT code relaxed each charge at fixed volume and spin, first in r²SCAN (500 eV) from distorted starts and from the neighbouring charges' structures, and then in HSE06 (450 eV) from the best of those, at Γ. Spin–orbit coupling and zero-point motion are left out. Charged cells have Kumagai and Oba's correction, and vertical levels that of Gake et al., both in our own code, with the film's dielectric constants from perturbation theory in r²SCAN, at Γ in one to three of its cells.", "known_error": "In our tests, mostly on vacancies, H and main-group guests in oxides and nitrides, a site's thermodynamic level in HSE06 moved by 0.05 eV in VASP at the same structures (root mean square), by 0.2 in a cell four times as large, and by 0.2 with 60% more starts, which moved a mean of six sites by 0.1. Most hardly moved, and a few by 1 eV or more. Those starts moved HSE06's vertical levels by 0.4 eV, and formation energies in both HSE06 and r²SCAN by 0.2, apart from two sites in Si₃N₄. Where we compared them, HSE06's gaps of such cells lay from about 1.5 eV under measured ones (SiO₂ and AlN) to about 1 over (Nb₂O₅), so whether a level near an edge is in a real film's gap isn't settled.", "check_against_measurements": "In HSE06, eleven vertical levels in amorphous oxides were 0.9 eV from measured absorption, photoemission and detrapping energies (root mean square), which misses our bar of 0.6, though an absorption also has the attraction that these leave out. The error in a change was 1.2 eV, against 2.1 for predicting none. HSE06's thermodynamic levels in two silicate glasses failed against redox potentials in melts: under 80% of pairs were in order, and changes were worse than predicting none. A melt compensates each charge and these cells don't, and the errors follow the defect's charge, by about 1 eV for each unit.", "definitions": "A level is the Fermi level at which two relaxed charges are equal in energy, whatever barrier lies between them. A vertical level keeps the atoms of its first charge, and has no attraction between electron and hole. Each method's edges are its own highest filled and lowest empty levels of the same cell with nothing added. They can be tail states, and they and the film's own traps can lie on the miscoordinated atoms that a fast quench leaves. U is the level at which a charge gains an electron less that at which it loses one. It is given only at sites where every carrier is on or beside the defect, and the spin on the Bi changes in both steps with no bond between anions made or broken, so its mean needn't be the difference of the mean levels. A carrier counts as spread if under about half of it lies in a sphere of 15 atoms' volume. So small a cell can't hold a shallow, hydrogen-like state. A state with no unpaired electron is spin-restricted. Each method has its own state of each charge, which is the lowest that it found, except that one with a spread carrier has to be 0.7 eV lower to count, and one with a carrier trapped elsewhere 0.5 eV. Charges that weren't tried can be lower, as the film itself can trap further carriers. A bond is any contact within 0.45 Å of the covalent radii's sum that no third atom bridges at over 80°. Formation energies have the Fermi level at the method's own valence edge, and exchange atoms with rhombohedral Bi and hcp Hf. They leave out what the glass itself gained, where undoing the defect shows a gain. If the Bi held all the change, its formal valence would be the charge plus 4. An atom's spin or share is that in its Voronoi cell.", "charges_tried": ["+1", "0", "−1", "−2"], "site": "5 of 6", "place_angstrom": [8.92, 8.49, 11.28], "bonds_of_the_Hf_that_was_there_in_r2scan": "O at 1.92, O at 2.00, O at 2.17, O at 2.21, O at 2.22, O at 2.40 Å", "the_host_cells_atoms_by_number_of_bonds_in_r2scan": {"Hf": {"5": 5, "6": 9, "7": 4}, "O": {"2": 40, "3": 29, "4": 3}, "Si": {"4": 18}}, "structure_before_relaxing_made_from_the_r2scan_host": {"lattice_angstrom": [[11.917, 0.089, -0.048], [0.1, 10.959, -0.023], [-0.044, -0.022, 11.707]], "positions_angstrom": {"Hf1": [8.77, 1.28, 11.3], "Hf2": [3.52, 7.93, 1.06], "Hf3": [5.63, 10.28, 0.23], "Hf4": [7.26, 10.35, 9.0], "Hf5": [11.68, 1.98, 4.82], "Hf6": [3.83, 9.63, 4.35], "Hf7": [6.43, 8.06, 6.2], "Hf8": [4.87, 8.41, 9.19], "Hf9": [7.52, 6.52, 8.94], "Hf10": [10.15, 3.34, 2.2], "Hf11": [7.11, 8.44, 2.9], "Hf12": [7.24, 3.29, 9.19], "Hf13": [11.33, 5.19, 5.19], "Hf14": [0.29, 3.2, 10.49], "Hf15": [1.76, 10.79, 9.39], "Hf16": [0.06, 0.48, 0.44], "Hf17": [10.35, 4.05, 7.98], "O18": [3.36, 3.97, 8.41], "O19": [3.06, 6.53, 9.05], "O20": [10.43, 0.71, 10.25], "O21": [10.52, 1.32, 3.08], "O22": [12.01, 10.23, 8.63], "O23": [5.75, 6.94, 8.07], "O24": [9.33, 9.65, 9.22], "O25": [10.73, 4.71, 10.14], "O26": [1.11, 6.04, 4.98], "O27": [8.04, 8.33, 4.79], "O28": [8.25, 10.84, 2.82], "O29": [1.53, 7.56, 7.08], "O30": [10.36, 8.79, 5.96], "O31": [9.82, 6.41, 4.9], "O32": [5.85, 2.89, 10.71], "O33": [8.52, 4.91, 8.46], "O34": [10.9, 3.3, 6.06], "O35": [6.68, 6.6, 2.67], "O36": [0.69, 7.6, 9.62], "O37": [2.1, 0.93, 7.92], "O38": [6.04, 6.36, 5.38], "O39": [10.88, 8.17, 11.49], "O40": [10.05, 0.55, 7.5], "O41": [5.52, 9.01, 1.8], "O42": [1.62, 1.9, 5.44], "O43": [7.21, 8.32, 9.88], "O44": [6.12, 0.85, 1.35], "O45": [4.07, 4.96, 10.86], "O46": [11.17, 2.48, 0.46], "O47": [8.79, 6.39, 10.75], "O48": [5.72, 9.12, 4.58], "O49": [7.51, 0.25, 7.24], "O50": [1.34, 0.48, 1.91], "O51": [11.59, 3.72, 3.56], "O52": [8.39, 8.41, 1.4], "O53": [8.7, 1.75, 5.4], "O54": [8.72, 2.66, 7.79], "O55": [5.89, 9.38, 7.68], "O56": [8.45, 2.06, 1.49], "O57": [3.17, 10.62, 5.87], "O58": [5.26, 4.59, 3.55], "O59": [1.71, 7.49, 0.34], "O60": [3.64, 10.64, 0.53], "O61": [10.53, 9.63, 3.43], "O62": [11.61, 11.06, 5.31], "O63": [3.98, 2.03, 6.62], "O64": [7.8, 10.4, 11.31], "O65": [11.17, 5.58, 7.12], "O66": [5.84, 3.29, 7.88], "O67": [8.3, 7.44, 7.07], "O68": [1.64, 4.57, 10.28], "O69": [4.63, 8.21, 11.17], "O70": [11.74, 2.81, 8.69], "O71": [3.7, 0.37, 3.22], "O72": [0.91, 9.76, 11.18], "O73": [3.19, 7.84, 5.03], "O74": [5.96, 4.7, 0.99], "O75": [5.39, 10.35, 9.91], "O76": [4.39, 4.5, 6.05], "O77": [10.21, 10.81, 1.0], "O78": [7.63, 1.3, 9.68], "O79": [8.87, 3.71, 3.67], "O80": [2.84, 9.01, 8.9], "O81": [6.82, 2.05, 3.62], "O82": [2.78, 9.19, 2.49], "O83": [6.51, 5.19, 10.09], "O84": [8.66, 3.46, 10.85], "O85": [9.91, 4.9, 1.0], "O86": [6.94, 3.88, 5.46], "O87": [0.75, 8.63, 4.77], "O88": [1.23, 1.33, 10.74], "O89": [4.13, 6.35, 1.94], "Si90": [8.7, 1.27, 6.96], "Si91": [7.29, 1.24, 2.34], "Si92": [7.84, 2.89, 4.58], "Si93": [0.51, 8.15, 11.15], "Si94": [2.66, 1.13, 6.41], "Si95": [5.55, 4.38, 11.16], "Si96": [5.65, 4.84, 5.11], "Si97": [10.5, 10.73, 8.84], "Si98": [9.23, 7.66, 5.71], "Si99": [9.9, 10.86, 2.62], "Si100": [9.46, 4.92, 11.15], "Si101": [11.31, 9.56, 4.89], "Si102": [1.93, 7.63, 8.61], "Si103": [4.38, 3.44, 7.26], "Si104": [5.5, 5.56, 2.29], "Si105": [2.92, 10.8, 1.99], "Si106": [3.04, 4.97, 9.63], "Si107": [1.69, 7.47, 5.45], "Bi108": [8.92, 8.49, 11.28]}}, "gap_in_hse06_ev": 5.92, "gap_in_r2scan_ev": 4.71, "levels": [{"charges": "+1/0", "above_valence_edge_in_hse06_ev": 1.05, "below_conduction_edge_in_hse06_ev": 4.87, "above_valence_edge_in_r2scan_ev": 0.21}, {"charges": "0/−1", "above_valence_edge_in_hse06_ev": 1.14, "below_conduction_edge_in_hse06_ev": 4.78, "above_valence_edge_in_r2scan_ev": 0.5}, {"charges": "−1/−2", "above_valence_edge_in_hse06_ev": 4.72, "below_conduction_edge_in_hse06_ev": 1.2, "above_valence_edge_in_r2scan_ev": 3.9}], "vertical_levels": [{"from_charge": "+1", "to_charge": "0", "above_valence_edge_in_hse06_ev": 2.56, "below_conduction_edge_in_hse06_ev": 3.36}, {"from_charge": "0", "to_charge": "+1", "above_valence_edge_in_hse06_ev": -0.32, "below_conduction_edge_in_hse06_ev": 6.24, "notes_on_hse06": ["Here it lies within the valence band."]}, {"from_charge": "0", "to_charge": "−1", "above_valence_edge_in_hse06_ev": 2.19, "below_conduction_edge_in_hse06_ev": 3.73}, {"from_charge": "−1", "to_charge": "0", "above_valence_edge_in_hse06_ev": 0.15, "below_conduction_edge_in_hse06_ev": 5.77}, {"from_charge": "−2", "to_charge": "−1", "above_valence_edge_in_hse06_ev": 2.78, "below_conduction_edge_in_hse06_ev": 3.14}], "u_by_charge_in_hse06_ev": {"0": 0.08, "−1": 3.59}, "states_in_hse06": [{"charge": "+1", "unpaired_electrons": 0, "lowest_of_the_charges_tried_at_fermi_levels": "below 1.05 eV", "formation_energy_in_r2scan_ev": 8.16, "correction_included_in_hse06_ev": 0.13, "bonds_of_the_added_Bi": "O at 1.97, O at 2.04, O at 2.13, O at 2.16, O at 2.21, O at 2.37 Å", "other_minima": [{"uncorrected_energy_over_this_in_hse06_ev": 0.43, "unpaired_electrons": 2, "carriers": "some trapped elsewhere in the film"}], "unpaired_electrons_tried_in_either_method": [0, 2], "starts": {"HSE06": 2, "r²SCAN": 15}, "largest_force_ev_per_angstrom": 0.041, "relaxed_positions_of_atoms_that_moved_over_0.15_angstrom": {"O39": [10.89, 8.08, 11.61]}}, {"charge": "0", "unpaired_electrons": 1, "carriers": "on or beside the defect", "lowest_of_the_charges_tried_at_fermi_levels": "above 1.05 eV and below 1.14 eV", "formation_energy_in_r2scan_ev": 8.37, "bonds_of_the_added_Bi": "O at 2.13, O at 2.24, O at 2.24, O at 2.25, O at 2.34, O at 2.56 Å", "atoms_with_most_spin": [{"atom": "O39", "spin": 0.38, "from_the_added_atom_angstrom": 2.3, "bonds": "Si at 1.62, Bi at 2.25 Å"}, {"atom": "Bi108", "spin": 0.15}, {"atom": "O64", "spin": 0.13, "from_the_added_atom_angstrom": 2.2, "bonds": "Hf at 2.09, Bi at 2.24, Hf at 2.30, Hf at 2.32 Å"}], "unpaired_electrons_tried_in_either_method": [1], "starts": {"HSE06": 2, "r²SCAN": 15}, "largest_force_ev_per_angstrom": 0.049, "relaxed_positions_of_atoms_that_moved_over_0.15_angstrom": {"Hf1": [8.84, 1.43, 11.23], "Hf3": [5.86, 9.98, 0.34], "Hf11": [6.92, 8.43, 3.05], "O24": [9.28, 9.72, 9.02], "O39": [11.02, 7.82, 11.77], "O41": [5.2, 8.98, 2.17], "O44": [6.15, 0.63, 1.44], "O46": [11.05, 2.4, 0.38], "O50": [1.4, 0.54, 1.73], "O52": [7.54, 8.75, 1.15], "O60": [3.7, 10.35, 0.52], "O64": [7.87, 10.59, 11.19], "O69": [4.8, 8.11, 11.28], "O72": [0.77, 9.69, 11.11], "O75": [5.45, 10.32, 10.06], "O78": [7.72, 1.4, 9.6], "O82": [2.58, 9.21, 2.5], "Bi108": [8.97, 8.64, 11.32]}}, {"charge": "−1", "unpaired_electrons": 0, "carriers": "on or beside the defect", "lowest_of_the_charges_tried_at_fermi_levels": "above 1.14 eV and below 4.72 eV", "formation_energy_in_r2scan_ev": 8.87, "correction_included_in_hse06_ev": 0.21, "bonds_of_the_added_Bi": "O at 2.03, O at 2.12, O at 2.28 Å", "unpaired_electrons_tried_in_either_method": [0, 2], "starts": {"HSE06": 2, "r²SCAN": 31}, "largest_force_ev_per_angstrom": 0.044, "relaxed_positions_of_atoms_that_moved_over_0.15_angstrom": {"Hf2": [3.74, 8.01, 1.08], "O24": [9.23, 9.79, 8.94], "O39": [11.24, 7.75, 11.94], "O40": [10.08, 0.74, 7.45], "O41": [5.68, 9.01, 1.72], "O43": [7.07, 8.43, 9.74], "O52": [8.65, 8.36, 1.73], "O54": [8.69, 2.79, 7.68], "O59": [2.04, 7.51, 0.24], "O64": [7.68, 10.6, 11.32], "O78": [7.71, 1.37, 9.55], "Si93": [0.67, 8.03, 11.25], "Bi108": [9.28, 8.43, 11.52]}}, {"charge": "−2", "unpaired_electrons": 1, "carriers": "on or beside the defect", "lowest_of_the_charges_tried_at_fermi_levels": "above 4.72 eV", "formation_energy_in_r2scan_ev": 12.76, "correction_included_in_hse06_ev": 0.65, "bonds_of_the_added_Bi": "O at 2.15, O at 2.25, O at 2.40 Å", "atoms_with_most_spin": [{"atom": "Bi108", "spin": 0.68}], "unpaired_electrons_tried_in_either_method": [1], "starts": {"HSE06": 1, "r²SCAN": 18}, "largest_force_ev_per_angstrom": 0.024, "relaxed_positions_of_atoms_that_moved_over_0.15_angstrom": {"Hf3": [5.87, 10.11, 0.37], "Hf6": [3.8, 9.58, 4.21], "Hf7": [6.39, 8.11, 6.37], "Hf8": [5.0, 8.48, 9.38], "Hf9": [7.59, 6.67, 9.09], "Hf11": [6.78, 8.44, 3.14], "Hf15": [1.69, 10.62, 9.29], "Hf16": [-0.04, 0.31, 0.32], "O19": [3.05, 6.34, 9.08], "O22": [11.91, 10.22, 8.49], "O24": [9.18, 9.76, 8.89], "O28": [8.33, 10.98, 3.01], "O29": [1.71, 7.43, 7.05], "O32": [6.03, 2.89, 10.73], "O33": [8.6, 5.03, 8.55], "O36": [0.69, 7.49, 9.51], "O37": [2.17, 0.79, 7.91], "O38": [5.92, 6.47, 5.4], "O39": [11.3, 7.54, 11.82], "O40": [10.03, 0.76, 7.46], "O41": [4.99, 8.96, 2.41], "O43": [7.09, 8.43, 9.9], "O44": [6.05, 0.71, 1.61], "O45": [4.1, 4.77, 10.86], "O46": [11.09, 2.35, 0.39], "O48": [5.67, 9.21, 4.83], "O49": [7.43, 0.42, 7.23], "O50": [1.3, 0.54, 1.69], "O52": [7.3, 9.03, 1.36], "O54": [8.71, 2.88, 7.64], "O59": [2.06, 7.4, 0.04], "O60": [3.67, 10.39, 0.58], "O64": [7.66, 10.79, 11.24], "O68": [1.68, 4.37, 10.34], "O69": [4.86, 8.19, 11.39], "O71": [3.49, 0.37, 3.18], "O72": [0.78, 9.58, 11.08], "O73": [3.13, 7.78, 4.85], "O75": [5.38, 10.39, 10.07], "O77": [10.23, 10.7, 1.13], "O78": [7.83, 1.47, 9.5], "O80": [2.87, 8.88, 8.97], "O81": [6.84, 2.21, 3.59], "O82": [2.43, 9.2, 2.46], "O85": [10.05, 4.84, 1.0], "O86": [6.98, 4.05, 5.42], "O87": [0.69, 8.58, 4.9], "O88": [1.16, 1.17, 10.61], "Si90": [8.64, 1.41, 6.94], "Si93": [0.67, 7.92, 11.1], "Si97": [10.41, 10.76, 8.71], "Si102": [2.01, 7.49, 8.6], "Si106": [3.05, 4.81, 9.66], "Bi108": [9.26, 8.18, 12.03]}}]}